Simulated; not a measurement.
{"formula": "Ge", "space_group": "P4_32_12", "property": "electric field gradients and quadrupole couplings", "method": {"name": "r²SCAN", "program": "dft", "known_error": "In our tests on 74 crystals, 83 quadrupole couplings of various elements lay typically 10% from the measured ones, and within 25% four times in five, though small ones can be far off."}, "notes": ["The gradients are for atoms at rest. Vzz is the tensor's principal value of largest size. A coupling is the size of eQVzz/h, for the isotope's tabulated quadrupole moment Q (Stone, IAEA, INDC(NDS)-0833, 2021). A site's number counts its element's sites in the structure's order.", "The remaining notes are on the crystal's structure and ground state.", "The measured crystal that matches it was made under high pressure, and may be only metastable at normal pressure.", "A real form can lie above another if it is made at high pressure or temperature. DFT can also misrank two forms, as r²SCAN puts rutile above anatase, and hcp Co above bcc."], "caution": "The crystal's structure or ground state is in some doubt; see the notes after the results.", "structure": {"cell": {"a": 5.948, "c": 7.09}, "sites": [["Ge", "4a", 0.0846, 0.0846, 0], ["Ge", "8b", 0.1272, 0.6692, 0.9944]], "relaxed_in": "r²SCAN", "starting_structure": "a measured one from the Crystallography Open Database"}, "values": {"sites": {"Ge1": {"Vzz_1e21_V_per_m2": 4.61, "asymmetry": 0.64, "Vzz_axis": "at 50° to its shortest bond (to Ge)", "isotope": "73Ge", "quadrupole_coupling_size_MHz": 21.8, "highest_NQR_line_MHz": 3.51}, "Ge2": {"Vzz_1e21_V_per_m2": 5.02, "asymmetry": 0.71, "Vzz_axis": "at 75° to its shortest bond (to Ge)", "isotope": "73Ge", "quadrupole_coupling_size_MHz": 23.8, "highest_NQR_line_MHz": 3.8}}}, "ground_state": {"method": "r²SCAN", "program": "dft", "energy_above_hull_meV_per_atom": 177, "magnetic_order": "none"}, "notes_on_the_results": {"notes": ["By Löwdin's projections, Ge1's p orbital along the axis of Vzz holds 0.86 electrons, and the two across it 0.88 each on average; Ge2's p orbital along the axis of Vzz holds 0.84 electrons, and the two across it 0.89 each on average. These counts move charge from anions to cations, so they compare only between sites with like neighbours, and to about 0.03 electron. In our tests an imbalance of under 0.2 electron followed the gradient poorly.", "The remaining notes are on the crystal's structure and ground state.", "Another structure of this formula, a measured one (COD 9011999) in space group Fd-3m, lies 176 meV per atom below the crystal.", "At its size, the gap in r²SCAN is typically 20 to 40% too narrow, by our tests, and can be under half the real one."]}, "run_times": {"this_property": ["r²SCAN single point with electric field gradients (12 atoms, 150 k-points): 11 s on 4 vCPUs (AMD EPYC).", "r²SCAN single point (12 atoms, 150 k-points): 22 s on 4 vCPUs (AMD EPYC).", "Together these used 2.2 vCPU-minutes."]}}